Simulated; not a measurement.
{"formula": "LiNpBr6", "space_group": "R-3", "property": "relaxed structure and formation energy", "method": {"name": "r²SCAN+rVV10", "program": "dft", "known_error": "On compounds of Pa to Cm in our tests, with or without rVV10, it missed over 50 measured formation enthalpies by 0.07 to 0.08 eV per atom and 147 volumes by 2.2% on average."}, "notes": ["A learned potential took the relaxation's first steps, and DFT finished it. No distortion of lower symmetry was looked for, except any that an order of spins or orbitals brings, so the crystal may be unstable against one.", "The values with spin–orbit coupling rest on a further run, with no atom moved and the spins started along c. All the others leave it out. With Pa to Cm we haven't tested the coupling's effect on the formation energy against measurement, and it can differ much between functionals and between programs.", "The hull is built from a list of measured and predicted phases of these elements, in the same method. Most of those were relaxed by a learned potential and then loosely by DFT, which in a few left the potential's cell as it was.", "In our tests the cohesive energies of Th to Cm missed by up to 1 eV per atom.", "The formation energy is relative to bcc Li, α-Np and solid Br₂.", "Our list of phases has no other structure of this formula, so none was compared.", "A partly filled 5f shell has several states in r²SCAN, and a calculation can end in one that is up to 0.1 eV per atom above the lowest, with another gap and another ranking of the magnetic orders.", "The moments on neptunium are the spins alone, without the orbital moment, which opposes the spin and is usually as large or larger. The real moments on neptunium, and their order, may be quite different, or they may vanish.", "Neptunium has no stable isotope, so this crystal is radioactive.", "Its gap is called direct or indirect in the zone of the magnetic cell, which is twice as large as the crystal's primitive cell and folds its bands. r²SCAN puts the filled 5f levels of neptunium too high and the empty ones too low, so the real gap may be much wider than r²SCAN's, as it was by 1.5 to 2 eV in our tests of three dioxides.", "With spin–orbit coupling a gap in r²SCAN+rVV10 is usually too narrow, so it needn't be nearer the real one than the gap without.", "r²SCAN+rVV10 can choose the wrong magnetic order, or give one to a crystal that really has none."], "values": {"formation_energy_eV_per_atom": -1.401, "energy_above_hull_meV_per_atom": 53, "cohesive_energy_eV_per_atom": 3.33, "band_gap_eV": 0.87, "gap_is_direct": false, "least_direct_gap_eV": 0.89, "density_g_per_cm3": 5.01, "volume_Å3_per_atom": 29.96, "magnetic_order": "antiferromagnetic", "kind_of_order_is_decided_in_this_method": true, "net_moment_μB_per_formula_unit": 0.0, "formation_energy_with_spin_orbit_eV_per_atom": -1.411, "band_gap_with_spin_orbit_eV": 0.66, "dimensions_of_bonding": 3, "is_polar": false, "nearest_neighbours_Å": {"Np–Br": 2.68, "Li–Br": 2.73}, "neighbours": {"Li": "6 Br at 2.73 Å [LiBr₆ octahedron]", "Np": "6 Br at 2.68 Å [NpBr₆ octahedron]", "Br": "1 Np at 2.68 Å and 1 Li at 2.73 Å"}, "lowest_mixture_of_other_formulas": [{"formula": "Li2NpBr6", "space_group": "P-31c", "share_of_atoms": 0.562, "formation_energy_eV_per_atom": -1.696, "structure_is_by_analogy": true}, {"formula": "NpBr4", "space_group": "I4_1/a", "share_of_atoms": 0.312, "formation_energy_eV_per_atom": -1.599, "structure_is_by_analogy": true}, {"formula": "Br2", "share_of_atoms": 0.125}], "energy_above_that_mixture_meV_per_atom": 53}, "structure": {"cell": {"a": 6.668, "c": 18.672}, "sites": [["Li", "3a", 0, 0, 0], ["Np", "3b", 0, 0, 0.5], ["Br", "18f", 0.0076, 0.3389, 0.2505]], "relaxed_in": "r²SCAN+rVV10", "before_relaxation": {"source": "a calculated one from the Open Quantum Materials Database", "space_group": "R-3", "cell": {"a": 7.001, "c": 18.842}, "sites": [["Li", "3a", 0, 0, 0], ["Np", "3b", 0, 0, 0.5], ["Br", "18f", 0.0102, 0.3636, 0.2493]]}}, "notes_on_the_results": {"notes": ["Through its 6 Br, Li shares corners with 6 Np. Through its 6 Br, Np shares corners with 6 Li.", "A run with spin–orbit coupling can settle in several states, so it was started both afresh and from the saved density of a run without the coupling. The start from the density gives the values with the coupling, since it ended 8 meV per Np atom below the fresh start, which had a gap of 0.59 eV. These starts can't rule out a still lower state. Each run that read the density was on the DFT code, and its time includes a repeat of the run that saved it."]}, "run_times": {"relaxation_and_ground_state": ["The learned potential PET-OMat, first guess at the structure, which DFT may not use (8 atoms): 9 s on 4 vCPUs (AMD EPYC).", "r²SCAN+rVV10 single point, 5 runs (8 atoms): from 34 s (98 k-points, light settings) to 80 s (50 k-points, spin-polarised) on 4 vCPUs (Intel Xeon), summing to 4.7 min.", "r²SCAN+rVV10 single point, 8 runs: from 8 s (16 atoms, 49 k-points, spin-polarised, light settings) to 4.4 min (16 atoms, 90 k-points, spin-polarised) on 16 vCPUs, summing to 11 min.", "r²SCAN+rVV10 relaxation, 2 runs (spin-polarised): 35 s (8 atoms, 81 k-points, 6 steps) and 8.2 min (16 atoms, 100 k-points, 5 steps) on 16 vCPUs.", "r²SCAN+rVV10 single point with band energies, 5 runs (16 atoms, spin-polarised): from 1.8 min to 3.2 min (both of those: 90 k-points, bands at 134 k-points) on 16 vCPUs, summing to 12 min.", "r²SCAN+rVV10+SOC single point with band energies, 2 runs (16 atoms, 32 k-points): 13 min (with a search for the band edges over many further k-points) and 17 min (bands at 11 k-points) on 16 vCPUs.", "r²SCAN+rVV10+SOC single point with band energies, 2 runs (16 atoms, 32 k-points): 13 min (bands at 11 k-points) and 86 min (with a search for the band edges over many further k-points) on 4 vCPUs (Intel Xeon).", "Together these used 24 vCPU-hours."]}}